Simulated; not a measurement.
{"formula": "Cu3B7O13Br", "space_group": "F-43c", "property": "Bader charges", "method": {"name": "r²SCAN+U (U = 3 eV on Cu), with Bader's analysis of the density", "program": "our DFT code", "known_error": "In our tests on over 100 crystals, our DFT code's and VASP's mean charges of an element differed by 0.01 e in the median, and by about 0.3 e at most, in perchlorates, where our DFT code's match a calculation with all the electrons."}, "notes": ["A Bader charge is not an oxidation state: in a salt it's usually smaller, and in an alloy it also counts how the atoms share the space.", "Our own script averages the atoms' charges, and gives any maximum of the density on a bond between two like atoms of a non-metal or metalloid to those atoms.", "The remaining notes are on the crystal's structure and ground state.", "In our tests on ten oxides and oxychlorides of divalent Cu, the gap in r²SCAN with a U missed measured ones by 0.4 eV on average, and was from 1.0 too narrow to 0.4 too wide.", "r²SCAN+U can choose the wrong magnetic order, or give one to a crystal that really has none."], "caution": "The crystal's structure or ground state is in some doubt; see the notes after the results.", "values": {"mean_charges_e": {"Cu": 1.3, "B": 2.43, "O": -1.56, "Br": -0.67}, "mean_basin_volumes_Å3": {"Cu": 10.2, "B": 1.1, "O": 11.1, "Br": 30.2}}, "structure": {"cell": {"a": 11.957}, "sites": [["Cu", "24c", 0, 0.25, 0.25], ["B", "24d", 0.25, 0, 0], ["B", "32e", 0.081, 0.081, 0.081], ["O", "8a", 0, 0, 0], ["O", "96h", 0.0174, 0.0991, 0.1803], ["Br", "8b", 0.25, 0.25, 0.25]], "relaxed_in": "r²SCAN+U (U = 3 eV on Cu)", "starting_structure": "a measured one from the Crystallography Open Database"}, "ground_state": {"method": "r²SCAN+U", "program": "our DFT code", "energy_above_hull_meV_per_atom": 0, "magnetic_order": "antiferromagnetic"}, "notes_on_the_results": {"notes": ["The remaining notes are on the crystal's structure and ground state.", "In rougher runs, whose k-points may differ, another magnetic order lies only 1.8 meV per Cu above the one that is given, and has a gap in r²SCAN+U that is about 0.4 eV narrower."]}, "run_times": {"this_property": ["Our DFT code, r²SCAN+U single point with Bader charges (48 atoms, 5×5×5 k-mesh, spin-polarised): 1.9 min on 16 vCPUs (AMD EPYC)."]}}